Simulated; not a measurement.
{"material": "amorphous Hf₆₀Y₂₂Al₁₈ oxynitride with 20% N", "family": "amorphous high-κ oxides", "design": {"base": "Hf", "second": "Y", "second_percent": 22, "third": "Al", "third_percent": 18, "fourth": null, "fourth_percent": 0, "nitrogen": 20}, "nominal_atomic_percent": {"Al": 6.83, "Hf": 22.76, "N": 12.41, "O": 49.66, "Y": 8.34}, "method": "One cell of this glass, which learned potentials quenched from the melt and DFT then relaxed. One cell's values scatter about the glass's. Springs kept the hot anions from pairing. So fast a quench leaves more disorder than a real glass has, and the composition may really crystallise or unmix. VASP then calculated the cells in r²SCAN+rVV10 at one k-point, without spin. A cell counts as relaxed if no force is over 0.15 eV/Å. A learned potential proposes how the ions follow a strain or a field, and directions in which it slides are pinned. That can leave one cell's modulus a fifth too high. The moduli are Voigt's averages, an upper bound. Neighbours are counted within 1.32 times the cation's usual distance to its three nearest anions, and their means are over the cations. The mean bond length averages each kind of bond's median. The formation energy is from the elements' crystals and molecules, whose runs had their own cutoff and k-meshes, with no correction. The electrons' responses are plain r²SCAN's. The spectrum is of independent electrons on a finer mesh, with the empty bands raised by HSE06's shift. Tauc's line is fitted where α is 30,000 to 200,000 per cm, and no gap is given where it ends well below the cells' lowest transitions. The index is at 633 nm, from ε∞ in a finite field, with that spectrum's dispersion.", "check_against_measurements": {"summary": "Against measurements on dense films and bulk glasses of oxides and oxynitrides, this method's mean error, and its root-mean-square error in a change, were: density 1% low and 5% (45 cases); Young's modulus 18% low and 21% (29 cases); index 1% high and 3% (34 cases); dielectric constant κ 3% low and 37% (76 cases); Tauc gap 13% low and 23% (31 cases, and 1 with no value). Over amorphous materials of all sorts, they were 1% high and 2% for 50 bond lengths, and 1% high and 13% for 53 coordination numbers. No formation energy or thermal conductivity was compared.", "properties": {"density": {"bar": "met", "least_change_taken_as_resolved": "12%"}, "Young's modulus": {"bar": "missed, with an error in a change of 21% (23% among films), against a bar of 11% and 64% for predicting no change", "least_change_taken_as_resolved": "26%"}, "refractive index": {"bar": "missed, with an error in a change of 4.1% among films, against a bar of 3.5% and 19% for predicting no change", "least_change_taken_as_resolved": "7%"}, "dielectric constant κ": {"bar": "missed, with an error in a change of 37% (45% among films), against a bar of 15% and 90% for predicting no change", "least_change_taken_as_resolved": "57%"}, "Tauc gap": {"bar": "missed, with an error in a change of 23%, against a bar of 9% and 39% for predicting no change", "least_change_taken_as_resolved": "26%"}, "mean bond length": {"bar": "missed, with an error in a change of 2.7% among films, against a bar of 2% and 22% for predicting no change", "least_change_taken_as_resolved": "4%"}, "mean coordination number": {"bar": "missed, with an error in a change of 13% (15% among films), against a bar of 10% and 69% for predicting no change", "least_change_taken_as_resolved": "17%"}}}, "atoms_in_the_cell": {"Al": 7, "Hf": 23, "N": 13, "O": 49, "Y": 8}, "density_g_per_cm3": 7.798, "youngs_modulus_gpa": 143.257, "mean_coordination": 5.842, "mean_bond_length_angstrom": 2.123, "formation_energy_ev_per_atom": -3.221, "static_dielectric_constant": 18.699, "refractive_index": 2.145, "tauc_gap_ev": 4.094, "bulk_modulus_gpa": 114.784, "shear_modulus_gpa": 55.44, "electronic_dielectric_constant": 4.422, "hse06_gap_between_levels_at_gamma_ev": 4.121, "failures": [], "structure_from_the_learned_potential": {"cubic_cell_side_angstrom": 10.82, "positions_angstrom": {"Al": [[5.327, 6.115, 1.548], [0.525, 5.674, 1.451], [1.347, 5.203, 4.938], [0.185, 9.289, 1.6], [9.761, 7.56, 3.473], [5.511, 5.328, 9.211], [10.428, 6.605, 6.074]], "Hf": [[9.037, 0.191, 7.684], [0.592, 2.005, 8.79], [3.194, 7.591, 0.006], [8.592, 4.442, 1.876], [0.228, 8.105, 9.432], [0.72, 2.162, 5.407], [10.667, 2.016, 2.294], [5.901, 1.361, 6.56], [2.532, 7.239, 6.984], [6.059, 6.394, 6.075], [8.235, 10.72, 1.395], [3.208, 0.733, 3.701], [3.124, 0.343, 7.737], [7.82, 9.357, 4.651], [5.798, 4.012, 4.175], [8.313, 7.519, 0.855], [3.297, 3.799, 6.561], [4.249, 2.84, 9.721], [9.327, 5.324, 9.148], [5.776, 1.717, 1.951], [4.751, 9.44, 5.616], [5.319, 9.387, 2.391], [8.451, 8.03, 7.767]], "N": [[9.332, 7.832, 5.238], [2.147, 7.434, 9.035], [4.762, 4.831, 5.71], [6.945, 0.103, 2.842], [10.157, 6.675, 7.875], [10.234, 9.304, 7.884], [4.324, 0.275, 1.915], [9.677, 6.308, 2.15], [1.977, 5.232, 6.951], [1.27, 7.239, 5.377], [1.763, 8.791, 0.879], [2.131, 3.462, 4.739], [3.621, 9.534, 3.885]], "O": [[7.751, 9.682, 8.608], [1.615, 0.217, 9.16], [8.335, 4.073, 7.989], [2.268, 5.625, 0.727], [8.61, 8.774, 2.714], [4.149, 0.824, 9.62], [0.007, 3.936, 1.645], [1.898, 1.646, 2.141], [6.98, 3.419, 2.553], [7.005, 8.262, 6.356], [4.977, 6.25, 10.626], [10.006, 2.524, 4.09], [7.072, 6.122, 1.69], [6.407, 6.186, 7.978], [1.896, 1.975, 7.145], [8.419, 4.522, 10.812], [4.33, 7.569, 1.928], [6.81, 2.636, 5.383], [6.437, 10.616, 5.49], [9.164, 10.586, 5.652], [10.719, 3.851, 9.177], [3.963, 0.695, 5.66], [7.332, 5.253, 4.923], [9.854, 8.859, 0.296], [8.259, 7.136, 9.688], [10.319, 0.057, 1.894], [1.54, 5.646, 3.149], [6.933, 9.093, 0.747], [2.468, 9.471, 6.768], [4.338, 7.523, 6.189], [10.801, 6.243, 10.5], [4.41, 2.294, 7.614], [4.965, 10.25, 7.604], [4.576, 2.386, 3.564], [8.913, 2.115, 1.287], [9.702, 1.118, 9.407], [3.905, 4.663, 8.717], [2.187, 2.854, 9.852], [7.257, 1.326, 8.009], [4.391, 2.895, 0.889], [10.429, 4.959, 5.396], [6.083, 3.725, 9.683], [6.017, 8.44, 4.087], [4.237, 9.22, 10.548], [1.276, 0.482, 4.594], [6.825, 0.977, 0.187], [10.154, 1.996, 6.966], [4.668, 5.046, 2.757], [0.371, 8.63, 3.234]], "Y": [[8.682, 3.65, 5.935], [1.728, 5.07, 9.336], [5.916, 10.204, 9.641], [7.968, 2.553, 9.819], [2.733, 0.079, 0.332], [2.416, 7.744, 3.26], [0.368, 9.439, 5.616], [2.865, 3.851, 2.337]]}}, "structure_relaxed_by_dft": {"cubic_cell_side_angstrom": 10.834, "positions_angstrom": {"Al": [[5.334, 6.111, 1.539], [0.525, 5.676, 1.46], [1.36, 5.22, 4.966], [0.179, 9.302, 1.606], [9.751, 7.565, 3.475], [5.526, 5.333, 9.216], [10.423, 6.621, 6.078]], "Hf": [[9.059, 0.185, 7.716], [0.597, 2.011, 8.8], [3.197, 7.611, 0.016], [8.614, 4.433, 1.887], [0.223, 8.119, 9.458], [0.719, 2.19, 5.425], [10.677, 2.015, 2.312], [5.907, 1.344, 6.572], [2.529, 7.274, 7.0], [6.07, 6.412, 6.066], [8.256, 10.717, 1.392], [3.208, 0.752, 3.719], [3.132, 0.35, 7.745], [7.809, 9.382, 4.637], [5.807, 4.008, 4.169], [8.313, 7.519, 0.856], [3.322, 3.816, 6.574], [4.255, 2.843, 9.73], [9.349, 5.324, 9.161], [5.788, 1.713, 1.95], [4.736, 9.445, 5.623], [5.331, 9.389, 2.373], [8.442, 8.029, 7.774]], "N": [[9.321, 7.842, 5.237], [2.144, 7.448, 9.052], [4.767, 4.851, 5.7], [6.963, 0.082, 2.841], [10.162, 6.699, 7.884], [10.262, 9.324, 7.897], [4.334, 0.274, 1.933], [9.691, 6.31, 2.147], [1.996, 5.256, 6.952], [1.253, 7.258, 5.388], [1.763, 8.817, 0.878], [2.142, 3.47, 4.74], [3.613, 9.555, 3.884]], "O": [[7.769, 9.68, 8.625], [1.629, 0.226, 9.167], [8.364, 4.062, 7.996], [2.268, 5.646, 0.732], [8.612, 8.774, 2.703], [4.162, 0.828, 9.626], [0.021, 3.934, 1.654], [1.897, 1.648, 2.137], [6.994, 3.411, 2.552], [6.999, 8.28, 6.363], [4.978, 6.252, 10.631], [10.008, 2.539, 4.109], [7.081, 6.113, 1.688], [6.425, 6.192, 7.976], [1.905, 1.988, 7.157], [8.453, 4.527, 10.828], [4.344, 7.564, 1.932], [6.807, 2.634, 5.396], [6.415, 10.627, 5.473], [9.138, 10.589, 5.68], [10.753, 3.862, 9.167], [3.96, 0.706, 5.673], [7.336, 5.251, 4.923], [9.859, 8.868, 0.31], [8.286, 7.146, 9.698], [10.328, 0.056, 1.899], [1.541, 5.657, 3.165], [6.936, 9.097, 0.745], [2.494, 9.485, 6.763], [4.342, 7.53, 6.209], [10.819, 6.247, 10.509], [4.424, 2.297, 7.627], [4.974, 10.277, 7.609], [4.591, 2.388, 3.572], [8.935, 2.138, 1.299], [9.719, 1.132, 9.436], [3.923, 4.665, 8.713], [2.201, 2.863, 9.86], [7.263, 1.306, 8.033], [4.391, 2.875, 0.886], [10.45, 4.962, 5.425], [6.095, 3.731, 9.7], [6.008, 8.443, 4.092], [4.261, 9.238, 10.588], [1.261, 0.506, 4.601], [6.845, 0.981, 0.201], [10.179, 1.971, 6.991], [4.68, 5.033, 2.742], [0.355, 8.631, 3.234]], "Y": [[8.688, 3.643, 5.926], [1.743, 5.081, 9.344], [5.931, 10.232, 9.648], [7.983, 2.562, 9.833], [2.747, 0.101, 0.346], [2.414, 7.758, 3.279], [0.358, 9.458, 5.609], [2.863, 3.859, 2.338]]}}, "run_times": ["melt and quench on the learned potential PET-MAD-S 1.6 (with VASP's single points, to correct its pressure), 6 runs (98 to 103 atoms): 3,086 to 10,502 s each on 4 vCPUs (AMD EPYC, Intel Xeon).", "r²SCAN+rVV10 relaxation in VASP, 6 runs (98 to 103 atoms): 502 to 724 s each on 16 vCPUs (AMD EPYC, Intel Xeon).", "r²SCAN response to a field in VASP, 4 runs (98 to 100 atoms): 1,316 to 1,814 s each on 16 vCPUs (AMD EPYC).", "r²SCAN+rVV10 force constants in VASP, 4 runs (98 to 100 atoms): 405 to 1,919 s each on 16 vCPUs (AMD EPYC, Intel Xeon).", "r²SCAN+rVV10 elastic constants in VASP, 6 runs (98 to 103 atoms): 898 to 1,405 s each on 16 vCPUs (AMD EPYC, Intel Xeon).", "HSE06 levels in VASP, 4 runs (98 to 100 atoms): 250 to 441 s each on 16 vCPUs (AMD EPYC, Intel Xeon).", "r²SCAN optical spectrum in VASP, 4 runs (98 to 100 atoms): 438 to 951 s each on 16 vCPUs (AMD EPYC)."]}